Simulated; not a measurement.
{"material": "amorphous LaAlO₃", "defect": "Si in place of O", "method": "These results are calculated by density functional theory, in the hybrid HSE06 unless a key names another functional. The film is modelled by 6 periodic cells, with no surface, which were chosen from 8 for a low energy and a wide gap. First the learned potential PET-MAD-S 1.6 quenched them from the melt at about 60 K/ps, with springs to keep hot anions from pairing. r²SCAN then aged each by keeping whichever of over 100 local disturbances lowered it, and r²SCAN+rVV10 relaxed it to zero stress. Plain r²SCAN then relaxed its atoms once more. Each site is a random O atom of a cell. The film only relaxes about the defect, and isn't melted or annealed with it, so an impurity that was there during growth may be bonded otherwise. Our plane-wave PAW DFT code relaxed each charge at fixed volume and spin, first in r²SCAN (500 eV) from distorted starts and from the neighbouring charges' structures, and then in HSE06 (450 eV) from the best of those, at the k-point (¼, ¼, ¼), with Γ too for the band edges. Spin–orbit coupling and zero-point motion are left out. Charged cells have Kumagai and Oba's correction, and vertical levels that of Gake et al., both in our own code, with the film's dielectric constants from perturbation theory in r²SCAN, at Γ in one to three of its cells.", "known_error": "In our tests, mostly on vacancies, H and main-group guests in oxides and nitrides, a site's thermodynamic level in HSE06 moved by 0.05 eV in VASP at the same structures (root mean square), by 0.2 in a cell four times as large, and by 0.2 with 60% more starts, which moved a mean of six sites by 0.1. Most hardly moved, and a few by 1 eV or more. Those starts moved HSE06's vertical levels by 0.4 eV, and formation energies in both HSE06 and r²SCAN by 0.2, apart from two sites in Si₃N₄. Where we compared them, HSE06's gaps of such cells lay from about 1.5 eV under measured ones (SiO₂ and AlN) to about 1 over (Nb₂O₅), so whether a level near an edge is in a real film's gap isn't settled.", "check_against_measurements": "In HSE06, eleven vertical levels in amorphous oxides were 0.9 eV from measured absorption, photoemission and detrapping energies (root mean square), which misses our bar of 0.6, though an absorption also has the attraction that these leave out. The error in a change was 1.2 eV, against 2.1 for predicting none. HSE06's thermodynamic levels in two silicate glasses failed against redox potentials in melts: under 80% of pairs were in order, and changes were worse than predicting none. A melt compensates each charge and these cells don't, and the errors follow the defect's charge, by about 1 eV for each unit.", "definitions": "A level is the Fermi level at which two relaxed charges are equal in energy, whatever barrier lies between them. A vertical level keeps the atoms of its first charge, and has no attraction between electron and hole. Each method's edges are its own highest filled and lowest empty levels of the same cell with nothing added. They can be tail states, and they and the film's own traps can lie on the miscoordinated atoms that a fast quench leaves. U is the level at which a charge gains an electron less that at which it loses one. It is given only at sites where every carrier is on or beside the defect, so its mean needn't be the difference of the mean levels. A carrier counts as spread if under about half of it lies in a sphere of 15 atoms' volume. So small a cell can't hold a shallow, hydrogen-like state. A state with no unpaired electron is spin-restricted. Each method has its own state of each charge, which is the lowest that it found, except that one with a spread carrier has to be 0.7 eV lower to count, and one with a carrier trapped elsewhere 0.5 eV. Charges that weren't tried can be lower, as the film itself can trap further carriers. A bond is any contact within 0.45 Å of the covalent radii's sum that no third atom bridges at over 80°. Formation energies have the Fermi level at the method's own valence edge, and exchange atoms with Si and O₂ molecules. They leave out what the glass itself gained, where undoing the defect shows a gain. An atom's spin or share is that in its Voronoi cell.", "charges_tried": ["+2", "+1", "0", "−1", "−2"], "site": "4 of 6", "place_angstrom": [11.83, 2.78, 6.47], "bonds_of_the_O_that_was_there_in_r2scan": "Al at 1.74, La at 2.46, La at 2.52, La at 2.62 Å", "the_host_cells_atoms_by_number_of_bonds_in_r2scan": {"Al": {"4": 18, "5": 3}, "La": {"5": 1, "6": 6, "7": 10, "8": 4}, "O": {"3": 24, "4": 37, "5": 2}}, "structure_before_relaxing_made_from_the_r2scan_host": {"lattice_angstrom": [[11.902, 0.351, 0.035], [0.346, 11.219, -0.423], [0.026, -0.409, 11.36]], "positions_angstrom": {"Al1": [9.3, 8.89, 8.03], "Al2": [11.75, 7.16, 7.25], "Al3": [11.86, 4.49, 6.2], "Al4": [4.35, 1.67, 6.8], "Al5": [8.43, 8.56, 0.82], "Al6": [2.98, 4.96, 9.39], "Al7": [7.0, 9.37, 9.69], "Al8": [3.85, 4.18, 2.3], "Al9": [6.9, 2.57, 5.66], "Al10": [3.5, 7.81, 3.26], "Al11": [11.81, 8.93, 9.89], "Al12": [4.44, 10.61, 8.64], "Al13": [4.52, 2.49, 10.44], "Al14": [7.47, 3.2, 0.11], "Al15": [6.92, 3.77, 2.6], "Al16": [9.24, 3.97, 4.76], "Al17": [11.14, 1.96, 3.05], "Al18": [2.06, 10.48, 10.51], "Al19": [3.44, 1.39, 0.8], "Al20": [4.9, 1.44, 3.65], "Al21": [9.99, 2.93, 9.36], "La22": [5.13, 9.78, 1.43], "La23": [1.77, 1.89, 4.65], "La24": [2.36, 7.33, 0.39], "La25": [8.06, 5.72, 7.54], "La26": [3.8, 4.68, 5.91], "La27": [9.76, 8.42, 4.97], "La28": [6.03, 10.13, 5.41], "La29": [9.62, 0.05, 11.1], "La30": [11.67, 9.86, 2.2], "La31": [1.97, 9.15, 6.77], "La32": [8.18, 0.57, 3.15], "La33": [9.5, 5.98, 2.02], "La34": [11.05, 5.88, 10.09], "La35": [6.25, 5.96, 11.46], "La36": [5.01, 7.25, 8.21], "La37": [10.38, 0.74, 6.16], "La38": [7.34, 1.38, 8.5], "La39": [1.22, 1.65, 8.37], "La40": [0.93, 6.02, 3.69], "La41": [6.2, 6.78, 4.0], "La42": [1.05, 3.59, 0.58], "O43": [6.67, 6.02, 9.24], "O44": [5.27, 9.36, 9.53], "O45": [6.36, 11.12, 3.05], "O46": [8.87, 2.27, 10.58], "O47": [7.46, 8.31, 5.11], "O48": [4.96, 0.54, 7.99], "O49": [7.23, 2.28, 1.58], "O50": [0.37, 2.91, 2.79], "O51": [3.19, 5.73, 7.82], "O52": [6.2, 2.88, 10.28], "O53": [7.64, 4.69, 0.99], "O54": [12.26, 10.57, 10.26], "O55": [4.11, 6.01, 10.33], "O56": [9.74, 10.0, 6.77], "O57": [2.66, 10.66, 8.82], "O58": [8.08, 4.72, 3.63], "O59": [3.86, 3.14, 0.79], "O60": [9.28, 10.05, 1.13], "O61": [11.23, 5.34, 0.81], "O62": [9.39, 4.5, 8.97], "O63": [1.52, 5.15, 10.35], "O64": [2.8, 2.41, 6.84], "O65": [12.05, 8.43, -0.02], "O66": [2.43, 5.17, 1.93], "O67": [9.97, 7.36, 7.38], "O68": [11.64, 3.03, 9.91], "O69": [3.3, 3.22, 9.47], "O70": [9.7, 1.56, 8.29], "O71": [3.51, 6.43, 4.32], "O72": [8.2, 3.64, 6.13], "O73": [6.38, 2.58, 3.97], "O74": [10.9, 7.7, 3.02], "O75": [7.8, 10.93, 9.62], "O76": [3.91, 0.74, 2.31], "O77": [11.94, 5.48, 7.62], "O78": [9.17, 7.18, 0.04], "O79": [2.93, 9.75, 0.13], "O80": [1.45, 4.36, 5.23], "O81": [5.48, 4.82, 2.44], "O82": [4.25, 0.88, 5.23], "O83": [4.68, 8.94, 3.89], "O84": [0.63, 7.84, 8.44], "O85": [10.08, 10.42, 3.91], "O86": [5.85, 6.05, 6.28], "O87": [10.1, 9.11, 9.56], "O88": [4.31, 0.71, 10.6], "O89": [1.86, 8.15, 2.77], "O90": [4.45, 7.54, 1.73], "O91": [7.6, 8.51, 8.27], "O92": [3.75, 3.02, 3.64], "O93": [6.97, 8.97, -0.08], "O94": [0.71, -0.14, 6.87], "O95": [4.27, 9.36, 7.08], "O96": [5.56, 2.94, 6.74], "O97": [7.63, 7.64, 2.16], "O98": [1.78, 1.26, 0.33], "O99": [10.35, 1.06, 1.81], "O100": [12.06, 0.73, 3.94], "O101": [12.3, 7.82, 5.73], "O102": [7.41, 0.93, 6.06], "O103": [10.54, 5.09, 5.1], "O104": [9.74, 2.4, 4.11], "Si105": [11.83, 2.78, 6.47]}}, "gap_in_hse06_ev": 5.37, "gap_in_r2scan_ev": 4.31, "levels": [{"charges": "+2/+1", "above_valence_edge_in_hse06_ev": 4.52, "below_conduction_edge_in_hse06_ev": 0.86, "above_valence_edge_in_r2scan_ev": 3.72}, {"charges": "+1/0", "above_valence_edge_in_hse06_ev": 3.6, "below_conduction_edge_in_hse06_ev": 1.77, "above_valence_edge_in_r2scan_ev": 3.1}, {"charges": "0/−1", "above_valence_edge_in_hse06_ev": 4.64, "below_conduction_edge_in_hse06_ev": 0.73, "above_valence_edge_in_r2scan_ev": 3.79}, {"charges": "−1/−2", "above_valence_edge_in_hse06_ev": 3.87, "below_conduction_edge_in_hse06_ev": 1.5, "above_valence_edge_in_r2scan_ev": 3.16}, {"charges": "+2/0", "above_valence_edge_in_hse06_ev": 4.06, "below_conduction_edge_in_hse06_ev": 1.31, "above_valence_edge_in_r2scan_ev": 3.41}, {"charges": "0/−2", "above_valence_edge_in_hse06_ev": 4.25, "below_conduction_edge_in_hse06_ev": 1.12, "above_valence_edge_in_r2scan_ev": 3.48}], "vertical_levels": [{"from_charge": "0", "to_charge": "+1", "above_valence_edge_in_hse06_ev": 1.94, "below_conduction_edge_in_hse06_ev": 3.43}, {"from_charge": "0", "to_charge": "−1", "above_valence_edge_in_hse06_ev": 5.7, "below_conduction_edge_in_hse06_ev": -0.32, "notes_on_hse06": ["Here it lies within the conduction band."]}, {"from_charge": "−1", "to_charge": "0", "above_valence_edge_in_hse06_ev": 2.45, "below_conduction_edge_in_hse06_ev": 2.92}, {"from_charge": "−1", "to_charge": "−2", "above_valence_edge_in_hse06_ev": 5.0, "below_conduction_edge_in_hse06_ev": 0.37}, {"from_charge": "−2", "to_charge": "−1", "above_valence_edge_in_hse06_ev": 2.86, "below_conduction_edge_in_hse06_ev": 2.52}], "u_by_charge_in_hse06_ev": {"+1": -0.91, "0": 1.04, "−1": -0.77}, "states_in_hse06": [{"charge": "+2", "unpaired_electrons": 0, "carriers": "on or beside the defect", "lowest_of_the_charges_tried_at_fermi_levels": "below 4.06 eV", "formation_energy_in_r2scan_ev": 1.2, "correction_included_in_hse06_ev": 0.59, "bonds_of_the_added_Si": "O at 1.68, O at 1.70, Al at 2.47, Al at 2.51 Å", "new_bonds_between_anions": ["O62–Si105 at 1.70 Å", "O70–Si105 at 1.68 Å"], "unpaired_electrons_tried_in_either_method": [0, 2], "starts": {"HSE06": 2, "r²SCAN": 25}, "largest_force_ev_per_angstrom": 0.028, "relaxed_positions_of_atoms_that_moved_over_0.15_angstrom": {"Al1": [9.54, 9.56, 7.92], "Al2": [11.8, 8.05, 6.85], "Al3": [10.93, 5.06, 6.38], "Al4": [4.49, 1.45, 7.07], "Al5": [8.64, 8.52, 0.73], "Al6": [2.94, 4.5, 9.32], "Al7": [7.0, 8.97, 9.41], "Al8": [3.48, 4.79, 2.55], "Al9": [7.2, 2.45, 5.98], "Al10": [3.55, 8.32, 3.23], "Al11": [12.26, 9.0, 9.55], "Al12": [4.25, 10.39, 8.61], "Al13": [4.46, 2.33, 11.06], "Al14": [7.43, 3.14, 0.33], "Al15": [6.56, 3.66, 2.99], "Al16": [8.8, 4.34, 4.67], "Al17": [10.78, 2.51, 3.12], "Al18": [2.15, 10.64, 10.84], "Al19": [3.26, 1.64, 1.66], "Al20": [5.07, 0.98, 4.04], "Al21": [10.22, 2.93, 10.13], "La22": [5.36, 10.1, 0.65], "La23": [1.74, 2.2, 4.93], "La24": [2.63, 7.34, 0.46], "La25": [7.71, 6.53, 6.83], "La26": [4.56, 4.39, 5.84], "La27": [9.8, 8.34, 4.12], "La28": [6.16, 9.76, 5.79], "La29": [9.75, -0.14, 11.1], "La30": [12.16, 10.76, 2.25], "La31": [2.12, 9.59, 5.77], "La33": [9.66, 5.64, 1.75], "La34": [11.13, 6.09, 9.73], "La35": [7.1, 5.82, 10.46], "La36": [4.26, 7.17, 8.14], "La37": [10.14, 0.73, 6.24], "La38": [7.22, 1.13, 8.91], "La39": [1.35, 1.74, 8.6], "La40": [0.93, 5.75, 3.84], "La41": [6.22, 7.03, 3.34], "La42": [0.91, 3.5, 0.52], "O43": [6.5, 7.2, 8.73], "O45": [6.34, 10.99, 2.75], "O46": [8.76, 2.06, 10.7], "O47": [7.58, 8.06, 4.97], "O48": [4.98, 0.36, 8.34], "O49": [7.1, 2.42, 1.87], "O50": [-0.46, 3.67, 2.52], "O51": [3.4, 5.06, 7.7], "O52": [6.1, 2.65, 10.58], "O53": [7.71, 4.8, 0.64], "O54": [12.41, 10.32, 10.73], "O55": [3.82, 5.81, 10.21], "O56": [9.73, 11.29, 7.99], "O57": [2.74, 11.06, 9.22], "O58": [7.88, 4.82, 3.27], "O59": [3.63, 3.34, 1.27], "O61": [10.68, 4.66, -0.17], "O62": [8.44, 5.03, 8.63], "O63": [1.21, 4.25, 9.63], "O64": [3.0, 2.29, 6.92], "O65": [12.72, 7.98, -0.93], "O66": [1.98, 5.29, 1.55], "O67": [10.36, 9.03, 6.46], "O68": [11.59, 1.85, 10.24], "O69": [3.35, 2.84, 9.83], "O70": [8.58, 2.52, 7.32], "O71": [3.22, 6.59, 3.26], "O72": [7.45, 4.24, 5.77], "O73": [6.09, 2.48, 4.32], "O74": [11.16, 7.22, 2.71], "O75": [7.78, 10.55, 9.95], "O76": [3.53, 1.26, 3.29], "O77": [11.24, 6.48, 7.38], "O78": [9.32, 7.14, -0.16], "O80": [0.4, 4.0, 5.56], "O81": [5.25, 4.82, 2.88], "O82": [4.56, 0.46, 5.63], "O83": [4.66, 8.7, 4.5], "O84": [1.01, 8.58, 7.87], "O85": [10.41, 10.59, 3.86], "O86": [5.48, 6.4, 6.24], "O87": [10.5, 8.91, 9.27], "O88": [4.34, 0.67, 11.72], "O89": [2.11, 9.34, 3.3], "O90": [4.65, 8.2, 1.81], "O91": [7.84, 9.08, 7.77], "O92": [2.85, 4.06, 4.05], "O93": [7.14, 8.64, -0.26], "O94": [0.66, 0.44, 6.68], "O95": [3.95, 9.37, 7.19], "O96": [5.81, 2.57, 7.08], "O97": [8.2, 7.7, 2.25], "O98": [1.66, 1.18, 1.08], "O99": [10.19, 1.35, 1.93], "O100": [11.95, 1.44, 3.91], "O101": [12.67, 8.0, 5.35], "O102": [7.67, 0.71, 5.68], "O103": [9.83, 5.71, 5.09], "O104": [9.46, 2.73, 4.33], "Si105": [9.43, 3.81, 7.97]}}, {"charge": "+1", "unpaired_electrons": 1, "carriers": "on or beside the defect", "formation_energy_in_r2scan_ev": 4.92, "correction_included_in_hse06_ev": 0.2, "bonds_of_the_added_Si": "O at 1.71, O at 1.73, Al at 2.45, Al at 2.55, La at 3.40 Å", "new_bonds_between_anions": ["O62–Si105 at 1.72 Å", "O70–Si105 at 1.71 Å"], "atoms_with_most_spin": [{"atom": "La37", "spin": 0.17, "from_the_added_atom_angstrom": 3.6, "bonds": "O at 2.40, O at 2.49, O at 2.52, O at 2.53, O at 2.59, O at 2.89, O at 2.99, O at 3.06 Å"}, {"atom": "Si105", "spin": 0.17}, {"atom": "La39", "spin": 0.15, "from_the_added_atom_angstrom": 4.3, "bonds": "O at 2.32, O at 2.40, O at 2.44, O at 2.44, O at 2.67, O at 2.85 Å"}], "unpaired_electrons_tried_in_either_method": [1, 3], "starts": {"HSE06": 2, "r²SCAN": 24}, "largest_force_ev_per_angstrom": 0.023, "relaxed_positions_of_atoms_that_moved_over_0.15_angstrom": {"Al1": [9.56, 9.52, 7.9], "Al2": [11.85, 8.06, 6.84], "Al3": [10.87, 5.06, 6.41], "Al4": [4.47, 1.41, 7.07], "Al5": [8.64, 8.48, 0.68], "Al6": [2.98, 4.42, 9.32], "Al7": [7.0, 8.85, 9.39], "Al8": [3.47, 4.77, 2.54], "Al9": [7.19, 2.4, 5.96], "Al10": [3.6, 8.31, 3.17], "Al11": [12.33, 8.99, 9.54], "Al12": [4.26, 10.35, 8.6], "Al13": [4.45, 2.29, 11.09], "Al14": [7.46, 3.2, 0.33], "Al15": [6.54, 3.63, 3.01], "Al16": [8.77, 4.34, 4.63], "Al17": [10.76, 2.51, 3.09], "Al18": [2.19, 10.59, 10.85], "Al19": [3.25, 1.59, 1.69], "Al20": [5.03, 0.94, 4.04], "Al21": [10.19, 2.94, 10.1], "La22": [5.44, 10.06, 0.6], "La23": [1.63, 2.29, 4.99], "La24": [2.67, 7.3, 0.44], "La25": [7.69, 6.44, 6.87], "La26": [4.57, 4.34, 5.82], "La27": [9.79, 8.35, 4.15], "La28": [6.19, 9.72, 5.78], "La29": [9.74, -0.17, 11.08], "La30": [12.17, 10.77, 2.26], "La31": [2.19, 9.59, 5.69], "La33": [9.68, 5.69, 1.69], "La34": [11.18, 6.07, 9.73], "La35": [6.58, 5.55, 10.35], "La36": [4.18, 7.15, 8.06], "La37": [10.15, 0.78, 6.28], "La38": [7.21, 1.14, 8.93], "La39": [1.28, 1.65, 8.56], "La40": [0.94, 5.8, 3.83], "La41": [6.26, 6.99, 3.32], "La42": [0.9, 3.46, 0.5], "O43": [6.39, 7.12, 8.7], "O45": [6.3, 10.99, 2.71], "O46": [8.74, 2.03, 10.71], "O47": [7.57, 8.02, 4.98], "O48": [4.97, 0.35, 8.36], "O49": [7.13, 2.46, 1.85], "O50": [-0.46, 3.66, 2.49], "O51": [3.41, 5.01, 7.71], "O52": [6.07, 2.74, 10.63], "O53": [7.74, 4.88, 0.52], "O54": [12.44, 10.28, 10.75], "O55": [3.97, 5.68, 10.23], "O56": [9.66, 11.26, 7.99], "O57": [2.75, 10.99, 9.22], "O58": [7.86, 4.83, 3.22], "O59": [3.6, 3.3, 1.28], "O61": [10.7, 4.64, -0.18], "O62": [7.99, 4.77, 8.61], "O63": [1.25, 4.26, 9.69], "O64": [2.98, 2.26, 6.91], "O65": [12.84, 7.97, -0.99], "O66": [1.98, 5.27, 1.52], "O67": [10.43, 9.06, 6.44], "O68": [11.55, 1.84, 10.23], "O69": [3.35, 2.76, 9.83], "O70": [8.55, 2.48, 7.27], "O71": [3.24, 6.59, 3.2], "O72": [7.38, 4.19, 5.69], "O73": [6.05, 2.44, 4.29], "O74": [11.16, 7.25, 2.76], "O75": [7.71, 10.49, 9.9], "O76": [3.47, 1.25, 3.34], "O77": [11.24, 6.51, 7.37], "O78": [9.66, 7.27, -0.06], "O79": [3.08, 9.69, 0.18], "O80": [0.38, 4.17, 5.51], "O81": [5.24, 4.79, 2.85], "O82": [4.57, 0.4, 5.64], "O83": [4.68, 8.7, 4.46], "O84": [1.09, 8.56, 7.87], "O85": [10.41, 10.59, 3.81], "O86": [5.43, 6.37, 6.21], "O87": [10.57, 8.93, 9.24], "O88": [4.36, 0.64, 11.77], "O89": [2.15, 9.3, 3.21], "O90": [4.71, 8.16, 1.76], "O91": [7.91, 8.91, 7.79], "O92": [2.85, 4.07, 4.05], "O93": [7.16, 8.47, -0.32], "O94": [0.73, 0.3, 6.65], "O95": [4.0, 9.36, 7.15], "O96": [5.79, 2.53, 7.06], "O97": [8.21, 7.71, 2.24], "O98": [1.66, 1.12, 1.08], "O99": [10.19, 1.33, 1.9], "O100": [11.93, 1.47, 3.9], "O101": [12.73, 8.01, 5.35], "O102": [7.64, 0.67, 5.65], "O103": [9.76, 5.7, 5.11], "O104": [9.42, 2.73, 4.27], "Si105": [9.3, 3.83, 8.0]}}, {"charge": "0", "unpaired_electrons": 0, "carriers": "on or beside the defect", "lowest_of_the_charges_tried_at_fermi_levels": "above 4.06 eV and below 4.25 eV", "formation_energy_in_r2scan_ev": 8.02, "bonds_of_the_added_Si": "O at 1.81, Al at 2.50, La at 2.90, La at 3.14, La at 3.24 Å", "new_bonds_between_anions": ["O70–Si105 at 1.81 Å"], "other_minima": [{"uncorrected_energy_over_this_in_hse06_ev": 0.33, "unpaired_electrons": 0}], "unpaired_electrons_tried_in_either_method": [0, 2], "starts": {"HSE06": 2, "r²SCAN": 31}, "largest_force_ev_per_angstrom": 0.006, "relaxed_positions_of_atoms_that_moved_over_0.15_angstrom": {"Al1": [9.04, 9.0, 8.16], "Al2": [11.43, 7.49, 7.16], "Al3": [11.66, 4.44, 6.26], "Al4": [4.28, 1.73, 6.62], "Al5": [8.38, 8.6, 1.0], "Al6": [3.54, 5.69, 9.42], "Al7": [6.95, 9.6, 9.95], "Al8": [3.91, 4.1, 2.04], "Al9": [6.61, 2.69, 5.38], "Al10": [3.03, 8.08, 3.81], "Al12": [4.58, 10.76, 8.59], "Al13": [4.69, 2.92, 9.95], "Al14": [7.64, 3.09, -0.19], "Al15": [6.99, 3.7, 2.26], "Al16": [9.08, 3.92, 4.51], "Al17": [11.07, 1.79, 3.17], "Al18": [2.14, 10.36, 10.58], "Al19": [3.69, 1.59, 0.23], "Al20": [4.83, 1.44, 3.31], "Al21": [10.36, 3.04, 9.47], "La22": [4.99, 9.8, 1.15], "La24": [2.49, 7.28, 0.69], "La25": [8.88, 5.18, 7.5], "La26": [3.45, 4.83, 6.33], "La27": [9.26, 8.25, 4.74], "La28": [5.67, 10.24, 5.21], "La30": [11.53, 9.69, 2.19], "La31": [2.46, 8.79, 6.93], "La33": [9.57, 5.89, 1.76], "La34": [11.63, 5.92, 10.1], "La35": [6.89, 5.98, 10.63], "La36": [5.82, 7.32, 7.28], "La37": [10.92, -0.27, 6.22], "La38": [7.62, 1.05, 8.06], "La39": [1.37, 1.26, 8.63], "La40": [0.76, 5.95, 3.7], "La41": [6.08, 6.61, 3.59], "La42": [1.14, 3.46, 0.84], "O43": [6.95, 5.68, 8.48], "O44": [5.32, 10.14, 10.08], "O45": [6.15, 10.98, 2.95], "O46": [9.1, 2.16, 10.33], "O47": [6.93, 8.2, 5.28], "O48": [5.06, 0.55, 7.65], "O49": [7.5, 2.21, 1.33], "O50": [0.32, 2.72, 2.85], "O51": [3.53, 6.59, 7.89], "O52": [6.41, 2.8, 9.97], "O53": [7.67, 4.63, 0.67], "O55": [4.56, 6.44, 10.66], "O56": [9.15, 10.31, 7.0], "O57": [2.82, 10.41, 8.92], "O58": [8.08, 4.72, 3.29], "O59": [3.89, 3.38, 0.34], "O61": [11.7, 5.62, 1.04], "O62": [9.68, 4.69, 9.56], "O63": [2.0, 5.48, 10.25], "O64": [2.66, 2.27, 6.93], "O67": [9.64, 7.56, 7.26], "O68": [11.98, 3.33, 10.13], "O69": [4.02, 4.1, 8.91], "O70": [10.92, 1.51, 8.49], "O71": [2.58, 6.76, 4.92], "O72": [7.91, 3.78, 5.79], "O73": [6.31, 2.53, 3.61], "O74": [10.72, 7.52, 3.07], "O75": [7.95, 10.98, 9.61], "O76": [4.43, 0.9, 1.61], "O77": [11.64, 5.76, 7.42], "O78": [9.03, 7.26, 0.06], "O79": [2.81, 9.65, 0.32], "O80": [1.25, 4.15, 5.32], "O81": [5.51, 4.71, 2.23], "O82": [4.09, 1.03, 4.96], "O83": [3.53, 9.36, 4.85], "O85": [9.89, 10.23, 3.93], "O86": [5.29, 5.89, 5.53], "O88": [4.01, 1.29, 9.84], "O89": [1.57, 8.08, 2.8], "O90": [4.33, 7.9, 2.59], "O91": [7.44, 8.52, 8.68], "O92": [3.53, 2.78, 3.14], "O94": [1.09, -0.34, 7.0], "O95": [4.7, 9.36, 7.4], "O96": [5.24, 3.12, 6.34], "O97": [7.93, 7.76, 2.5], "O98": [1.98, 1.23, 0.17], "O99": [10.56, 0.79, 1.88], "O100": [11.96, 0.64, 4.19], "O101": [11.75, 8.42, 5.74], "O102": [7.08, 1.02, 5.74], "O103": [10.35, 5.0, 5.1], "O104": [9.55, 2.41, 3.8], "Si105": [10.36, 2.45, 7.05]}}, {"charge": "−1", "unpaired_electrons": 1, "carriers": "on or beside the defect", "formation_energy_in_r2scan_ev": 11.81, "correction_included_in_hse06_ev": 0.0, "bonds_of_the_added_Si": "Al at 2.41, Al at 2.54, La at 2.95, La at 3.12, La at 3.31 Å", "atoms_with_most_spin": [{"atom": "Si105", "spin": 0.47}, {"atom": "O70", "spin": 0.13, "from_the_added_atom_angstrom": 2.6, "bonds": "Al at 1.87, La at 2.33, La at 2.52 Å"}], "unpaired_electrons_tried_in_either_method": [1], "starts": {"HSE06": 1, "r²SCAN": 27}, "largest_force_ev_per_angstrom": 0.025, "relaxed_positions_of_atoms_that_moved_over_0.15_angstrom": {"Al1": [9.06, 9.0, 8.19], "Al2": [11.43, 7.49, 7.17], "Al3": [11.61, 4.51, 6.15], "Al4": [4.25, 1.74, 6.67], "Al5": [8.43, 8.58, 1.01], "Al6": [3.54, 5.66, 9.44], "Al7": [6.99, 9.6, 9.98], "Al8": [3.89, 4.1, 2.1], "Al9": [6.62, 2.71, 5.44], "Al10": [3.07, 8.11, 3.83], "Al12": [4.59, 10.77, 8.64], "Al13": [4.64, 2.93, 10.01], "Al14": [7.59, 3.13, -0.12], "Al15": [6.97, 3.72, 2.34], "Al16": [9.11, 3.96, 4.57], "Al17": [11.06, 1.81, 3.19], "Al18": [2.2, 10.31, 10.65], "Al19": [3.69, 1.58, 0.31], "Al20": [4.84, 1.44, 3.38], "Al21": [10.38, 2.92, 9.46], "La22": [5.06, 9.8, 1.2], "La24": [2.52, 7.26, 0.72], "La25": [8.93, 5.19, 7.55], "La26": [3.43, 4.83, 6.34], "La27": [9.29, 8.26, 4.73], "La28": [5.73, 10.27, 5.29], "La29": [9.8, 0.11, 11.06], "La30": [11.53, 9.74, 2.14], "La31": [2.5, 8.77, 6.94], "La33": [9.57, 5.87, 1.83], "La34": [11.64, 5.82, 10.13], "La35": [6.9, 5.95, 10.66], "La36": [5.85, 7.3, 7.31], "La37": [10.93, -0.28, 6.22], "La38": [7.75, 1.06, 8.1], "La39": [1.27, 1.21, 8.67], "La40": [0.75, 6.04, 3.72], "La41": [6.11, 6.62, 3.63], "La42": [1.14, 3.44, 0.88], "O43": [6.98, 5.67, 8.5], "O44": [5.36, 10.15, 10.12], "O45": [6.19, 11.0, 3.01], "O46": [9.01, 2.22, 10.36], "O47": [6.96, 8.2, 5.32], "O48": [5.04, 0.56, 7.71], "O49": [7.42, 2.23, 1.39], "O50": [0.33, 2.71, 2.9], "O51": [3.54, 6.57, 7.92], "O52": [6.36, 2.9, 10.07], "O53": [7.68, 4.66, 0.76], "O54": [12.4, 10.42, 10.48], "O55": [4.58, 6.4, 10.67], "O56": [9.15, 10.28, 6.99], "O57": [2.83, 10.39, 8.98], "O58": [8.05, 4.74, 3.37], "O59": [3.85, 3.37, 0.4], "O61": [11.68, 5.56, 1.1], "O62": [9.7, 4.62, 9.55], "O63": [2.02, 5.46, 10.29], "O64": [2.62, 2.26, 6.95], "O65": [12.13, 8.31, -0.01], "O66": [2.52, 5.19, 2.1], "O67": [9.65, 7.56, 7.28], "O68": [12.0, 3.34, 10.17], "O69": [3.99, 4.07, 8.92], "O70": [10.91, 1.16, 9.06], "O71": [2.59, 6.82, 4.96], "O72": [7.92, 3.8, 5.85], "O73": [6.31, 2.54, 3.69], "O74": [10.74, 7.61, 3.01], "O75": [8.01, 10.96, 9.6], "O76": [4.44, 0.9, 1.68], "O77": [11.62, 5.76, 7.4], "O79": [2.92, 9.6, 0.36], "O80": [1.25, 4.2, 5.29], "O81": [5.49, 4.72, 2.28], "O82": [4.1, 1.03, 5.02], "O83": [3.6, 9.37, 4.87], "O85": [9.89, 10.26, 3.93], "O86": [5.28, 5.9, 5.56], "O88": [4.01, 1.28, 9.91], "O89": [1.6, 8.13, 2.82], "O90": [4.36, 7.89, 2.6], "O91": [7.46, 8.51, 8.71], "O92": [3.54, 2.78, 3.2], "O93": [6.97, 8.97, 0.07], "O94": [1.09, -0.42, 7.02], "O95": [4.73, 9.36, 7.46], "O96": [5.22, 3.13, 6.36], "O97": [7.94, 7.77, 2.52], "O98": [1.99, 1.18, 0.26], "O99": [10.49, 0.87, 1.88], "O100": [11.95, 0.63, 4.19], "O101": [11.74, 8.38, 5.72], "O102": [7.1, 1.05, 5.83], "O103": [10.35, 5.19, 4.96], "O104": [9.54, 2.45, 3.83], "Si105": [10.47, 2.54, 6.95]}}, {"charge": "−2", "unpaired_electrons": 0, "lowest_of_the_charges_tried_at_fermi_levels": "above 4.25 eV", "formation_energy_in_r2scan_ev": 14.97, "correction_included_in_hse06_ev": 0.2, "bonds_of_the_added_Si": "Al at 2.34, Al at 2.53, La at 2.96, La at 3.13, La at 3.27, La at 3.40 Å", "unpaired_electrons_tried_in_either_method": [0], "starts": {"HSE06": 1, "r²SCAN": 10}, "largest_force_ev_per_angstrom": 0.014, "relaxed_positions_of_atoms_that_moved_over_0.15_angstrom": {"Al1": [9.07, 9.03, 8.19], "Al2": [11.44, 7.54, 7.18], "Al3": [11.58, 4.59, 6.08], "Al4": [4.23, 1.76, 6.66], "Al5": [8.44, 8.55, 0.99], "Al6": [3.51, 5.65, 9.44], "Al7": [6.98, 9.59, 9.96], "Al8": [3.91, 4.12, 2.11], "Al9": [6.61, 2.74, 5.44], "Al10": [3.09, 8.13, 3.82], "Al12": [4.58, 10.78, 8.65], "Al13": [4.61, 2.97, 10.05], "Al14": [7.61, 3.14, -0.12], "Al15": [7.01, 3.71, 2.36], "Al17": [11.03, 1.84, 3.19], "Al18": [2.19, 10.33, 10.67], "Al19": [3.68, 1.59, 0.34], "Al20": [4.83, 1.45, 3.39], "Al21": [10.4, 2.88, 9.39], "La22": [5.09, 9.79, 1.2], "La24": [2.52, 7.27, 0.71], "La25": [8.94, 5.21, 7.54], "La26": [3.4, 4.84, 6.33], "La27": [9.31, 8.29, 4.74], "La28": [5.72, 10.28, 5.3], "La29": [9.78, 0.13, 11.06], "La30": [11.54, 9.77, 2.1], "La31": [2.48, 8.79, 6.94], "La33": [9.59, 5.87, 1.93], "La34": [11.58, 5.8, 10.17], "La35": [6.9, 5.85, 10.69], "La36": [5.83, 7.3, 7.33], "La37": [10.94, -0.22, 6.19], "La38": [7.8, 1.07, 8.07], "La39": [1.22, 1.26, 8.63], "La40": [0.75, 6.1, 3.71], "La41": [6.13, 6.6, 3.65], "La42": [1.14, 3.45, 0.89], "O43": [6.98, 5.69, 8.52], "O44": [5.35, 10.12, 10.11], "O45": [6.18, 11.0, 3.02], "O46": [8.92, 2.21, 10.21], "O47": [6.96, 8.21, 5.33], "O48": [4.99, 0.58, 7.71], "O49": [7.43, 2.21, 1.36], "O50": [0.31, 2.72, 2.89], "O51": [3.53, 6.57, 7.93], "O52": [6.31, 3.13, 10.19], "O53": [7.8, 4.63, 0.82], "O54": [12.39, 10.36, 10.64], "O55": [4.57, 6.35, 10.67], "O56": [9.19, 10.32, 6.99], "O57": [2.81, 10.42, 8.99], "O58": [8.05, 4.72, 3.42], "O59": [3.8, 3.39, 0.42], "O61": [11.69, 5.58, 1.14], "O62": [9.68, 4.59, 9.53], "O63": [1.99, 5.47, 10.29], "O64": [2.61, 2.31, 6.92], "O65": [12.12, 8.26, 0.0], "O66": [2.54, 5.22, 2.11], "O67": [9.65, 7.6, 7.27], "O68": [11.97, 3.36, 10.21], "O69": [3.92, 4.05, 8.92], "O70": [10.97, 1.08, 9.29], "O71": [2.59, 6.86, 4.97], "O72": [7.86, 3.88, 5.87], "O73": [6.31, 2.54, 3.68], "O74": [10.75, 7.7, 2.99], "O75": [7.99, 10.96, 9.57], "O76": [4.45, 0.9, 1.69], "O77": [11.62, 5.81, 7.37], "O79": [2.95, 9.6, 0.35], "O80": [1.24, 4.26, 5.25], "O81": [5.52, 4.72, 2.24], "O82": [4.08, 1.03, 5.01], "O83": [3.62, 9.39, 4.87], "O85": [9.87, 10.3, 3.93], "O86": [5.25, 5.92, 5.56], "O88": [4.09, 1.28, 9.97], "O89": [1.63, 8.18, 2.81], "O90": [4.39, 7.89, 2.61], "O91": [7.46, 8.53, 8.66], "O92": [3.54, 2.81, 3.21], "O94": [1.11, -0.4, 7.0], "O95": [4.72, 9.36, 7.47], "O96": [5.19, 3.16, 6.34], "O97": [7.94, 7.76, 2.52], "O98": [1.99, 1.19, 0.29], "O99": [10.45, 0.88, 1.89], "O100": [11.94, 0.65, 4.16], "O101": [11.76, 8.42, 5.72], "O102": [7.08, 1.09, 5.84], "O103": [10.35, 5.32, 4.85], "O104": [9.49, 2.47, 3.78], "Si105": [10.58, 2.63, 6.88]}}]}